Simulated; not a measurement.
{"formula": "Sr2Ga2Al", "space_group": "C2/m", "property": "relaxed structure and formation energy", "method": {"name": "r²SCAN", "program": "dft", "known_error": "On alloys and other crystals with few anions or none in our tests, it missed measured formation enthalpies by 0.05 eV per atom and volumes by 1.5% on average. Its competing phases and elements may have used any of our builds. Put on one zero, their energies agreed within 0.13 meV per atom in nine of ten, but about one magnetic run in fifty ended in another state."}, "notes": ["A learned potential took the relaxation's first steps, and DFT finished it. No distortion of lower symmetry was looked for, except any that an order of spins or orbitals brings, so the crystal may be unstable against one.", "The hull is built from a list of measured and predicted phases of these elements, in the same method. Most of those were relaxed by a learned potential and then loosely by DFT, which in a few left the potential's cell as it was.", "The states at the Fermi level are averaged over about 0.1 eV.", "A label such as Sr1 counts that element's sites, in the structure's order.", "The formation energy is relative to fcc Sr (ferromagnetic in r²SCAN, unlike the real metal; the moments lower that metal by about 8 meV per Sr atom), α-Ga and fcc Al."], "structure": {"cell": {"a": 12.126, "b": 4.411, "c": 11.599, "beta": 113.8}, "sites": [["Sr", "4i", 0.108, 0, 0.4015], ["Sr", "4i", 0.2914, 0, 0.8559], ["Ga", "4i", 0.033, 0, 0.9106], ["Ga", "4i", 0.3908, 0, 0.3852], ["Al", "4i", 0.4404, 0, 0.1852]], "relaxed_in": "r²SCAN", "before_relaxation": {"source": "a calculated one from the Alexandria database", "space_group": "C2/m", "cell": {"a": 12.166, "b": 4.422, "c": 11.691, "beta": 113.73}, "sites": [["Sr", "4i", 0.1068, 0, 0.3997], ["Sr", "4i", 0.2935, 0, 0.8572], ["Ga", "4i", 0.0345, 0, 0.9111], ["Ga", "4i", 0.3864, 0, 0.3838], ["Al", "4i", 0.4375, 0, 0.1848]]}}, "values": {"formation_energy_eV_per_atom": -0.443, "energy_above_hull_meV_per_atom": 38, "cohesive_energy_eV_per_atom": 3.01, "band_gap_eV": 0.0, "states_at_fermi_level_per_eV_per_atom": 0.48, "unenhanced_sommerfeld_coefficient_mJ_per_K2_per_mol_of_atoms": 1.13, "density_g_per_cm3": 4.0, "volume_Å3_per_atom": 28.39, "magnetic_order": "none", "dimensions_of_bonding": 3, "is_polar": false, "nearest_neighbours_Å": {"Ga–Ga": 2.51, "Ga–Al": 2.55, "Sr–Ga": 3.31}, "neighbours": {"Sr1": "6 Ga at 3.31 to 3.51 Å, 2 Al at 3.34 Å and 5 Sr (2 at 3.95, 1 at 4.11 and 2 at 4.27 Å)", "Sr2": "7 Ga at 3.44 to 3.55 Å, 4 Al (2 at 3.45, 1 at 3.47 and 1 at 3.50 Å) and 2 Sr at 4.27 Å", "Ga1": "1 Ga at 2.51 Å, 2 Al at 2.55 Å and 6 Sr at 3.32 to 3.51 Å", "Ga2": "1 Al at 2.62 Å, 1 Ga at 2.90 Å (Al–Ga–Ga 111°) and 7 Sr at 3.31 to 3.55 Å", "Al": "3 Ga (2 at 2.55 and 1 at 2.62 Å) and 6 Sr at 3.34 to 3.50 Å"}, "lowest_mixture_of_other_formulas": [{"formula": "Sr3Ga2Al3", "space_group": "P6_3/mmc", "share_of_atoms": 0.533, "formation_energy_eV_per_atom": -0.426, "structure_is_by_analogy": true}, {"formula": "SrGa2", "space_group": "P6/mmm", "share_of_atoms": 0.244, "formation_energy_eV_per_atom": -0.602, "structure_is_from": "the Materials Project"}, {"formula": "Sr8Ga7", "space_group": "P2_13", "share_of_atoms": 0.222, "formation_energy_eV_per_atom": -0.481, "structure_is_from": "the Materials Project"}], "energy_above_that_mixture_meV_per_atom": 38}, "notes_on_the_results": {"notes": ["Another structure of this formula, one from Alexandria in space group C2/m too but with its atoms arranged differently, lies 12 meV per atom below the crystal. That structure has a formation energy of −0.455 eV per atom and 26.8 Å³ per atom, and is listed with 10 atoms in its primitive cell. On its own mesh of k-points, that structure's gap is zero in r²SCAN.", "No moments survive from a start with parallel spins."]}, "run_times": {"relaxation_and_ground_state": ["The learned potential PET-MAD, first guess at the structure, which DFT may not use (10 atoms): 13 s on 4 vCPUs (Intel Xeon).", "r²SCAN single point, 2 runs (10 atoms): 16 s (135 k-points, light settings) and 17 s (36 k-points, spin-polarised) on 4 vCPUs.", "r²SCAN single point, 2 runs (10 atoms): 10 s (135 k-points, spin-polarised, light settings) and 22 s (384 k-points) on 16 vCPUs (Intel Xeon).", "r²SCAN relaxation (10 atoms, 162 k-points, 5 steps): 9 s on 16 vCPUs (AMD EPYC).", "r²SCAN single point with band energies (10 atoms, 180 k-points, bands at 236 k-points): 11 s on 16 vCPUs (AMD EPYC).", "Together these used 17 vCPU-minutes."]}}